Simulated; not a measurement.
{"material": "amorphous TeO₂", "defect": "S in place of O", "method": "These results are calculated by density functional theory, in the hybrid HSE06 unless a key names another functional. The film is modelled by 6 periodic cells, with no surface, which were chosen from 8 for a low energy and a wide gap. First the learned potential PET-MAD-S 1.6 quenched them from the melt at about 50 K/ps, with springs to keep hot anions from pairing. r²SCAN then aged each by keeping whichever of over 100 local disturbances lowered it, and r²SCAN+rVV10 relaxed it to zero stress. Plain r²SCAN then relaxed its atoms once more. Each site is a random O atom of a cell. The film only relaxes about the defect, and isn't melted or annealed with it, so an impurity that was there during growth may be bonded otherwise. Our plane-wave PAW DFT code relaxed each charge at fixed volume and spin, first in r²SCAN (500 eV) from distorted starts and from the neighbouring charges' structures, and then in HSE06 (450 eV) from the best of those, at Γ. Spin–orbit coupling and zero-point motion are left out. Charged cells have Kumagai and Oba's correction, and vertical levels that of Gake et al., both in our own code, with the film's dielectric constants from perturbation theory in r²SCAN, at Γ in one to three of its cells.", "known_error": "In our tests, mostly on vacancies, H and main-group guests in oxides and nitrides, a site's thermodynamic level in HSE06 moved by 0.05 eV in VASP at the same structures (root mean square), by 0.2 in a cell four times as large, and by 0.2 with 60% more starts, which moved a mean of six sites by 0.1. Most hardly moved, and a few by 1 eV or more. Those starts moved HSE06's vertical levels by 0.4 eV, and formation energies in both HSE06 and r²SCAN by 0.2, apart from two sites in Si₃N₄. Where we compared them, HSE06's gaps of such cells lay from about 1.5 eV under measured ones (SiO₂ and AlN) to about 1 over (Nb₂O₅), so whether a level near an edge is in a real film's gap isn't settled.", "check_against_measurements": "In HSE06, eleven vertical levels in amorphous oxides were 0.9 eV from measured absorption, photoemission and detrapping energies (root mean square), which misses our bar of 0.6, though an absorption also has the attraction that these leave out. The error in a change was 1.2 eV, against 2.1 for predicting none. HSE06's thermodynamic levels in two silicate glasses failed against redox potentials in melts: under 80% of pairs were in order, and changes were worse than predicting none. A melt compensates each charge and these cells don't, and the errors follow the defect's charge, by about 1 eV for each unit.", "definitions": "A level is the Fermi level at which two relaxed charges are equal in energy, whatever barrier lies between them. A vertical level keeps the atoms of its first charge, and has no attraction between electron and hole. Each method's edges are its own highest filled and lowest empty levels of the same cell with nothing added. They can be tail states, and they and the film's own traps can lie on the miscoordinated atoms that a fast quench leaves. U is the level at which a charge gains an electron less that at which it loses one. It is given only at sites where every carrier is on or beside the defect, so its mean needn't be the difference of the mean levels. A carrier counts as spread if under about half of it lies in a sphere of 15 atoms' volume. So small a cell can't hold a shallow, hydrogen-like state. A state with no unpaired electron is spin-restricted. Each method has its own state of each charge, which is the lowest that it found, except that one with a spread carrier has to be 0.7 eV lower to count, and one with a carrier trapped elsewhere 0.5 eV. Charges that weren't tried can be lower, as the film itself can trap further carriers. A bond is any contact within 0.45 Å of the covalent radii's sum that no third atom bridges at over 80°. Formation energies have the Fermi level at the method's own valence edge, and exchange atoms with orthorhombic S₈ and O₂ molecules. They leave out what the glass itself gained, where undoing the defect shows a gain.", "charges_tried": ["+2", "+1", "0", "−1"], "sites": 6, "levels": [{"charges": "+2/+1", "above_valence_edge_in_hse06_ev": {"mean": 2.04, "standard_deviation": 0.36, "sites": 6}, "below_conduction_edge_in_hse06_ev": {"mean": 1.88, "standard_deviation": 0.36, "sites": 6}, "above_valence_edge_by_site_in_hse06_ev": [1.91, 2.36, 2.17, 1.85, 1.49, 2.47], "above_valence_edge_where_all_carriers_are_on_or_beside_the_defect_in_hse06_ev": {"mean": 2.15, "standard_deviation": 0.27, "sites": 5}, "above_valence_edge_in_r2scan_ev": {"mean": 1.39, "standard_deviation": 0.31, "sites": 6}, "notes_on_hse06": ["At 1 of the 6 sites a carrier lies mainly on the film's atoms beyond the defect's first neighbours at charge +2 and +1, in a trap that the film has anyway or that the defect made."]}, {"charges": "+1/0", "above_valence_edge_in_hse06_ev": {"mean": 0.87, "standard_deviation": 0.16, "sites": 6}, "below_conduction_edge_in_hse06_ev": {"mean": 3.06, "standard_deviation": 0.15, "sites": 6}, "above_valence_edge_by_site_in_hse06_ev": [0.9, 0.67, 1.01, 0.76, 0.76, 1.09], "above_valence_edge_where_all_carriers_are_on_or_beside_the_defect_in_hse06_ev": {"mean": 0.89, "standard_deviation": 0.17, "sites": 5}, "above_valence_edge_in_r2scan_ev": {"mean": 0.48, "standard_deviation": 0.16, "sites": 6}, "notes_on_hse06": ["At 1 of the 6 sites a carrier lies mainly on the film's atoms beyond the defect's first neighbours at charge +1, in a trap that the film has anyway or that the defect made."]}, {"charges": "0/−1", "above_valence_edge_in_hse06_ev": {"mean": 3.33, "standard_deviation": 0.21, "sites": 6}, "below_conduction_edge_in_hse06_ev": {"mean": 0.59, "standard_deviation": 0.2, "sites": 6}, "above_valence_edge_by_site_in_hse06_ev": [3.26, 3.11, 3.73, 3.27, 3.28, 3.31], "above_valence_edge_in_r2scan_ev": {"mean": 2.62, "standard_deviation": 0.15, "sites": 6}, "notes_on_hse06": ["At 4 of the 6 sites the spin changes on the atoms beside the S, and hardly on the S itself."]}, {"charges": "+2/0", "above_valence_edge_in_hse06_ev": {"mean": 1.45, "standard_deviation": 0.23, "sites": 6}, "below_conduction_edge_in_hse06_ev": {"mean": 2.47, "standard_deviation": 0.22, "sites": 6}, "above_valence_edge_by_site_in_hse06_ev": [1.41, 1.51, 1.59, 1.31, 1.12, 1.78], "above_valence_edge_where_all_carriers_are_on_or_beside_the_defect_in_hse06_ev": {"mean": 1.52, "standard_deviation": 0.18, "sites": 5}, "above_valence_edge_in_r2scan_ev": {"mean": 0.93, "standard_deviation": 0.2, "sites": 6}, "notes_on_hse06": ["At 1 of the 6 sites a carrier lies mainly on the film's atoms beyond the defect's first neighbours at charge +2, in a trap that the film has anyway or that the defect made."]}], "vertical_levels": [{"from_charge": "+2", "to_charge": "+1", "above_valence_edge_in_hse06_ev": {"mean": 3.18, "sites": 1}, "below_conduction_edge_in_hse06_ev": {"mean": 0.73, "sites": 1}, "above_valence_edge_by_site_in_hse06_ev": [null, null, null, 3.18, null, null], "notes_on_hse06": ["At 5 of the 6 sites there is no value, as a carrier lay away from the defect, the orbital nearest the gap wasn't the defect's, the changed state wasn't found on it, or a calculation failed. The mean leaves such sites out."]}, {"from_charge": "+1", "to_charge": "+2", "above_valence_edge_in_hse06_ev": {"mean": 0.21, "standard_deviation": 0.12, "sites": 2}, "below_conduction_edge_in_hse06_ev": {"mean": 3.7, "standard_deviation": 0.12, "sites": 2}, "above_valence_edge_by_site_in_hse06_ev": [null, null, null, 0.29, null, 0.12], "notes_on_hse06": ["At 4 of the 6 sites there is no value, as a carrier lay away from the defect, the orbital nearest the gap wasn't the defect's, the changed state wasn't found on it, or a calculation failed. The mean leaves such sites out."]}, {"from_charge": "+1", "to_charge": "0", "above_valence_edge_in_hse06_ev": {"mean": 2.06, "standard_deviation": 0.1, "sites": 5}, "below_conduction_edge_in_hse06_ev": {"mean": 1.87, "standard_deviation": 0.09, "sites": 5}, "above_valence_edge_by_site_in_hse06_ev": [2.1, 1.95, 2.03, 2.0, null, 2.2], "notes_on_hse06": ["At 1 of the 6 sites there is no value, as a carrier lay away from the defect, the orbital nearest the gap wasn't the defect's, the changed state wasn't found on it, or a calculation failed. The mean leaves such sites out."]}, {"from_charge": "0", "to_charge": "+1", "above_valence_edge_in_hse06_ev": {"mean": 0.0, "standard_deviation": 0.13, "sites": 5}, "below_conduction_edge_in_hse06_ev": {"mean": 3.93, "standard_deviation": 0.13, "sites": 5}, "above_valence_edge_by_site_in_hse06_ev": [-0.04, -0.16, 0.16, -0.05, null, 0.12], "notes_on_hse06": ["At 3 of the 6 sites it lies within the valence band.", "At 1 of the 6 sites there is no value, as a carrier lay away from the defect, the orbital nearest the gap wasn't the defect's, the changed state wasn't found on it, or a calculation failed. The mean leaves such sites out."]}, {"from_charge": "−1", "to_charge": "0", "above_valence_edge_in_hse06_ev": {"mean": 1.48, "standard_deviation": 0.45, "sites": 6}, "below_conduction_edge_in_hse06_ev": {"mean": 2.45, "standard_deviation": 0.45, "sites": 6}, "above_valence_edge_by_site_in_hse06_ev": [1.31, 1.17, 2.13, 1.55, 1.81, 0.88]}], "u_by_charge_in_hse06_ev": {"+1": {"mean": -1.26, "standard_deviation": 0.28, "sites": 5}, "0": {"mean": 2.45, "standard_deviation": 0.19, "sites": 5}}, "states_in_hse06": [{"charge": "+2", "sites_by_where_its_carriers_lie": {"on or beside the defect": 5, "some trapped elsewhere in the film": 1}, "sites_where_it_is_the_lowest_of_the_charges_tried_somewhere_in_the_gap": 6, "sites_by_unpaired_electrons": {"0": 6}, "sites_with_a_hexavalent_Te": 3, "sites_with_a_new_bond_between_anions": {"O–S": 3}, "the_guests_spin_and_bonds_are_of": "the 5 of these sites with no carrier elsewhere", "bonds_of_the_added_S": {"Te": {"mean_number": 1.4, "mean_length_angstrom": 2.54}, "O": {"mean_number": 0.6, "mean_length_angstrom": 1.67}}, "formation_energy_in_r2scan_ev": {"mean": 0.3, "standard_deviation": 0.35, "sites": 6}}, {"charge": "+1", "sites_by_where_its_carriers_lie": {"on or beside the defect": 5, "some trapped elsewhere in the film": 1}, "sites_where_it_is_the_lowest_of_the_charges_tried_somewhere_in_the_gap": 0, "sites_by_unpaired_electrons": {"1": 6}, "sites_by_element_with_most_spin": {"S": 5, "Te": 1}, "the_guests_spin_and_bonds_are_of": "the 5 of these sites with no carrier elsewhere", "spin_on_the_added_S_where_the_state_has_unpaired_electrons": {"mean": 0.5, "standard_deviation": 0.15, "sites": 5}, "bonds_of_the_added_S": {"Te": {"mean_number": 1.6, "mean_length_angstrom": 2.57}}, "formation_energy_in_r2scan_ev": {"mean": 1.69, "standard_deviation": 0.19, "sites": 6}}, {"charge": "0", "sites_where_it_is_the_lowest_of_the_charges_tried_somewhere_in_the_gap": 6, "sites_by_unpaired_electrons": {"0": 6}, "bonds_of_the_added_S": {"Te": {"mean_number": 2.0, "mean_length_angstrom": 2.5}}, "formation_energy_in_r2scan_ev": {"mean": 2.16, "standard_deviation": 0.17, "sites": 6}}, {"charge": "−1", "sites_by_where_its_carriers_lie": {"on or beside the defect": 6}, "sites_where_it_is_the_lowest_of_the_charges_tried_somewhere_in_the_gap": 6, "sites_by_unpaired_electrons": {"1": 6}, "sites_by_element_with_most_spin": {"Te": 6}, "spin_on_the_added_S_where_the_state_has_unpaired_electrons": {"mean": 0.13, "standard_deviation": 0.1, "sites": 6}, "bonds_of_the_added_S": {"Te": {"mean_number": 2.5, "mean_length_angstrom": 2.6}}, "formation_energy_in_r2scan_ev": {"mean": 4.78, "standard_deviation": 0.26, "sites": 6}}], "film": {"cells": 6, "atoms_in_a_cell": {"O": 68, "Te": 34}, "atoms_of_all_its_cells_by_number_of_bonds_in_r2scan": {"O": {"1": 22, "2": 363, "3": 23}, "Te": {"3": 36, "4": 129, "5": 39}}, "density_in_r2scan_rvv10_g_per_cm3": 5.56, "static_dielectric_constant_in_r2scan": 26.13, "electronic_dielectric_constant_in_r2scan": 4.64, "gap_in_hse06_ev": 3.92, "gap_in_r2scan_ev": 3.1, "cells_found_to_trap_one_hole_stably_with_nothing_added_in_hse06": "6 of 6", "level_of_that_hole_above_valence_edge_in_hse06_ev": {"mean": 0.71, "standard_deviation": 0.07, "sites": 6}, "cells_found_to_trap_one_electron_stably_with_nothing_added_in_hse06": "6 of 6", "level_of_that_electron_above_valence_edge_in_hse06_ev": {"mean": 3.03, "standard_deviation": 0.13, "sites": 6}}, "run_times": ["a batch of r²SCAN relaxations in our DFT code, 144 runs (102 atoms): 14 to 919 s each on 16 vCPUs (AMD EPYC, Intel Xeon).", "a batch of HSE06 relaxations in our DFT code, 40 runs (2 to 102 atoms): 22 to 963 s each on 16 vCPUs (AMD EPYC).", "a batch of HSE06 single points in our DFT code, 6 runs (102 atoms): 37 to 395 s each on 16 vCPUs (AMD EPYC)."]}